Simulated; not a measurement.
{"formula": "BaSrYSbO6", "space_group": "P222", "property": "band gap", "method": {"name": "HSE06, without phonons or spin–orbit coupling, but for the values that name the coupling", "program": "dft", "known_error": "In our tests on crystals other than halides to which it gave 4 to 6 eV, HSE06 missed 14 measured band gaps by 0.4 eV on average, nearly always too narrow, and 28 edges of absorption by as much, either way."}, "notes": ["The change that spin–orbit coupling makes to the gap is from HSE06 made self-consistent with it."], "caution": "The crystal's structure or ground state is in some doubt; see the notes after the results.", "structure": {"cell": {"a": 8.356, "b": 8.343, "c": 8.365}, "sites": [["Ba", "1a", 0, 0, 0], ["Ba", "1b", 0.5, 0, 0], ["Ba", "1c", 0, 0.5, 0], ["Ba", "1h", 0.5, 0.5, 0.5], ["Sr", "1d", 0, 0, 0.5], ["Sr", "1e", 0.5, 0.5, 0], ["Sr", "1f", 0.5, 0, 0.5], ["Sr", "1g", 0, 0.5, 0.5], ["Y", "4u", 0.2502, 0.2504, 0.7484], ["Sb", "4u", 0.2499, 0.2508, 0.2529], ["O", "4u", 0.0138, 0.2753, 0.2405], ["O", "4u", 0.2313, 0.2794, 0.4872], ["O", "4u", 0.2232, 0.0146, 0.278], ["O", "4u", 0.2622, 0.2293, 0.0154], ["O", "4u", 0.2816, 0.4857, 0.225], ["O", "4u", 0.4855, 0.2208, 0.2725]], "relaxed_in": "r²SCAN", "starting_structure": "a calculated one from the Materials Project"}, "values": {"band_gap_eV": 5.61, "gap_type": "direct", "valence_top_at": "Γ", "conduction_bottom_at": "Γ", "least_direct_gap_eV": 5.61, "band_gap_with_spin_orbit_eV": 5.61, "least_direct_gap_with_spin_orbit_eV": 5.61}, "ground_state": {"method": "r²SCAN", "program": "dft", "energy_above_hull_meV_per_atom": 15, "band_gap_eV": 4.65, "band_gap_with_spin_orbit_eV": 4.65, "magnetic_order": "none"}, "notes_on_the_results": {"notes": ["The remaining notes are on the crystal's structure and ground state.", "Learned potentials relaxed some other structures of this formula and put them higher, and DFT didn't calculate them, so one may still be lower."]}, "run_times": {"this_property": ["HSE06 single point with band energies (40 atoms, 3×3×3 k-mesh, bands at 7 k-points): 60 s on 32 vCPUs (AMD EPYC).", "HSE06 single point (40 atoms, 8 k-points): 21 s on 16 vCPUs (AMD EPYC).", "HSE06+SOC single point (40 atoms, 8 k-points): 88 s on 32 vCPUs (AMD EPYC).", "Together these used 85 vCPU-minutes."]}}